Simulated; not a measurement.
{"formula": "Sn2SiF8", "space_group": "C2/m", "property": "electric field gradients and quadrupole couplings", "method": {"name": "r²SCAN+rVV10", "program": "dft", "known_error": "In our tests on 74 crystals, 83 quadrupole couplings of various elements lay typically 10% from the measured ones, and within 25% four times in five, though small ones can be far off."}, "notes": ["The gradients are for atoms at rest. Vzz is the tensor's principal value of largest size. A site's number counts its element's sites in the structure's order.", "Spin–orbit coupling is left out, which can move the gradients at and beside Sn. In our tests it moved some heavy elements' by next to nothing, and Bi's in Bi₂Se₃ by over half.", "The remaining notes are on the crystal's structure and ground state.", "The gap of a halide in r²SCAN+rVV10 is typically 25 to 35% too narrow, by our tests."], "values": {"sites": {"Sn": {"Vzz_1e21_V_per_m2": -23.8, "asymmetry": 0.22}, "Si": {"Vzz_1e21_V_per_m2": -0.86, "asymmetry": 0.12}, "F1": {"Vzz_1e21_V_per_m2": 13.6, "asymmetry": 0.01, "Vzz_axis": "towards a neighbouring Si"}, "F2": {"Vzz_1e21_V_per_m2": 7.87, "asymmetry": 0.58, "Vzz_axis": "at 23° to its shortest bond (to Sn)"}, "F3": {"Vzz_1e21_V_per_m2": 13.7, "asymmetry": 0.13, "Vzz_axis": "towards a neighbouring Si"}}}, "structure": {"cell": {"a": 9.363, "b": 6.965, "c": 5.282, "beta": 105.7}, "sites": [["Sn", "4i", 0.3515, 0, 0.7142], ["Si", "2a", 0, 0, 0], ["F", "4i", 0.1092, 0, 0.7936], ["F", "4i", 0.402, 0, 0.1254], ["F", "8j", 0.1086, 0.1716, 0.1867]], "relaxed_in": "r²SCAN+rVV10", "starting_structure": "a calculated one from the Alexandria database"}, "ground_state": {"method": "r²SCAN+rVV10", "program": "dft", "energy_above_hull_meV_per_atom": 24, "magnetic_order": "none"}, "notes_on_the_results": {"notes": ["By Löwdin's projections, F1's p orbital along the axis of Vzz holds 1.76 electrons, and the two across it 1.94 each on average; F2's p orbital along the axis of Vzz holds 1.78 electrons, and the two across it 1.92 each on average; F3's p orbital along the axis of Vzz holds 1.76 electrons, and the two across it 1.94 each on average. These counts move charge from anions to cations, so they compare only between sites with like neighbours, and to about 0.03 electron. In our tests an imbalance of under 0.2 electron followed the gradient poorly."]}, "run_times": {"this_property": ["r²SCAN+rVV10 single point with electric field gradients (11 atoms, 256 k-points): 7 s on 16 vCPUs (AMD EPYC).", "r²SCAN+rVV10 single point (11 atoms, 256 k-points): 12 s on 16 vCPUs (AMD EPYC).", "Together these used 5.1 vCPU-minutes."]}}